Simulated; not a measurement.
{"formula": "RhGeTe", "space_group": "Pbca", "property": "point defect", "of": {"defect": "Rh vacancy"}, "method": {"name": "r²SCAN supercell at one k-point, searched from several starting structures in PBEsol, corrected for its size, and set against HSE06's band edges", "program": "VASP 6.6.1, with our DFT code for the band edges and the permittivity, and pydefect 0.10.1 for the correction", "known_error": "This sort of defect wasn't checked systematically, but donors' levels deeper than 0.1 eV were 0.4 eV from measured ones on average, and anion vacancies' 0.6 eV; formation energies were 0.5 eV off for Schottky and Frenkel pairs, nearly all in halides, and a like calculation of neutral oxygen vacancies was 0.8 eV off."}, "caution": "Some of these results are doubtful; see the notes after them.", "structure": {"cell": {"a": 6.39, "b": 6.423, "c": 11.611}, "sites": [["Rh", "8c", 0.0035, 0.1126, 0.1105], ["Ge", "8c", 0.1549, 0.7322, 0.5699], ["Te", "8c", 0.1161, 0.5022, 0.8261]], "relaxed_in": "r²SCAN", "starting_structure": "a calculated one from the Materials Project"}, "values": {"host_band_gap_eV": 0.66, "stable_charges": [1, 0], "transition_levels": [{"charges": "+1/0", "above_valence_band_eV": 0.38, "below_conduction_band_eV": 0.28}], "formation_energy_with_fermi_level_at_valence_band_top_eV": {"+1": 1.68, "0": 2.05, "-1": 2.81}, "formation_energy_with_fermi_level_in_mid_gap_eV": 2.01, "growth_for_these_energies": {"favours_the_defect": "most", "chemical_potentials_from_elements_at_0_K_eV": {"Rh": -1.28}, "in_equilibrium_with": ["solid Rh₂Ge₃Te₃ from our own calculations"]}, "opposite_growth": {"chemical_potentials_from_elements_at_0_K_eV": {"Rh": -0.53}, "in_equilibrium_with": ["solid RhGe from the Materials Project", "solid RhTe₂ (structure by analogy)"], "adds_to_formation_energy_eV": 0.76}, "unpaired_electrons": {"+1": 0, "0": 1}, "capture_of_a_carrier": {"charge_before": 0, "captures": "hole", "zero_phonon_line_eV": 0.38, "relaxation_energy_eV": 0.06, "mean_phonon_energy_meV": null, "huang_rhys_factor": null, "classical_barrier_to_nonradiative_capture_eV": null, "emission_peak_if_radiative_eV": 0.32, "emission_width_at_300_K_eV": 0.13}}, "ground_state": {"method": "r²SCAN", "program": "our DFT code", "energy_above_hull_meV_per_atom": 0, "magnetic_order": "none"}, "notes_on_the_results": {"notes": ["Charges from +3 to −1 were calculated, in a supercell of 96 atoms whose images lie 12.8 Å apart. There, at one mean-value k-point, away from Γ, VASP relaxed ten defect structures with PBEsol, and then, with r²SCAN, the best at each charge that the defect held. A relaxation stops, often at its first step in the second functional, once it is predicted to gain under 4 meV more in the first or 8 meV in the second, and that gain is counted. One that runs out of steps may have up to 50 meV left. The size correction (after Kumagai and Oba) uses a static permittivity of 26 to 29 by axis, from our DFT code's perturbation theory with r²SCAN. That functional gives this crystal a direct gap of only 0.49 eV, so the permittivity is a rough one, from a coarse k-mesh that avoids the points of high symmetry.", "Aligned by the mean electrostatic potential, HSE06's valence-band top lies 0.21 eV below r²SCAN's, and its conduction-band bottom 0.08 eV above r²SCAN's, whose gap is 0.37 eV with the supercell's settings. These values leave out spin–orbit coupling, which hardly changes the ground state's gap. Unless it is said below, a deep level stays put while those edges move, so its depth changes by that edge's shift.", "No negative state was found to be stable in the gap (though the crossing (0/−1) lies only 0.09 eV inside the conduction band).", "At a charge of +1, its 3 nearest Ge (at first 2.45 Å away) move about 0.05 Å outwards, its 3 nearest Te (at first 2.70 Å away) move about 0.05 Å inwards, and its nearest Rh (at first 2.95 Å away) moves by under 0.05 Å on average. At a charge of 0, with one unpaired electron, its 3 nearest Ge (at first 2.45 Å away) move about 0.05 Å outwards, its 3 nearest Te (at first 2.70 Å away) move about 0.05 Å inwards, and its nearest Rh (at first 2.95 Å away) moves about 0.05 Å inwards.", "At a charge of 0 the defect can capture a hole from the valence-band top, which frees 0.38 eV. The atoms then move, by 1.0 amu^½ Å in mass-weighted distance, and give 0.06 eV to phonons, so the emission peaks at 0.32 eV. They relax too little within the cell for the phonons' energy to be told from noise, but by a classical estimate the band is 0.13 eV wide at half its height at 300 K. As it came, that energy is 20 meV, for a Huang–Rhys factor of 3.0, which is only for information. The two states' parabolas cross 0.43 eV up, which is the classical barrier to capture without light. Any error in HSE06's gap passes into these energies. With so little relaxation the barrier can't be told from noise either. In our tests in GaN, this method's emission peaks were 0.15 to 0.9 eV too low.", "At a charge of −1, where it isn't stable, the last carriers may be the band's own, which only so small a cell holds near the defect.", "The remaining notes are on the crystal's structure and ground state.", "The ground state's band edges weren't searched for again with spin–orbit coupling, so its gap with that may be too wide.", "In r²SCAN, a gap as narrow as this crystal's is often half the real one, or less."]}, "run_times": {"this_property": ["Our DFT code, r²SCAN single point (24 atoms, 18 k-points): 15 s on 4 vCPUs (Intel Xeon 6975P-C).", "Our DFT code, HSE06 single point with band energies (24 atoms, 54 k-points, bands at 5 k-points): 7.0 min on 32 vCPUs (AMD EPYC).", "Our DFT code, HSE06 single point (24 atoms, 54 k-points): 3.8 min on 32 vCPUs (AMD EPYC).", "Our DFT code, r²SCAN single point with band energies (24 atoms, 75 k-points, bands at 4 k-points): 35 s on 4 vCPUs (Intel Xeon 6975P-C).", "Our DFT code, r²SCAN DFPT permittivity and Born charges with their ground state (24 atoms, 18 k-points): 9.4 min on 16 vCPUs (AMD EPYC).", "Our DFT code, r²SCAN DFPT Γ-point phonons with their ground state (24 atoms, 18 k-points): 90 min on 16 vCPUs (AMD EPYC).", "pydefect, finite-size charge corrections, 12 runs: 2 to 3 s each on 4 vCPUs, summing to 30 s.", "Its runs, timed or not, include those on the perfect crystal, and any on an element, but not those behind its hull of competing phases."]}}